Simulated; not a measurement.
{"what": "One Ar atom of 25 eV hits bare Cu(111), along the normal, as an ion from a plasma would", "aimed_at": "a point 0.1 Å from the middle of the widest gap between the top atoms", "series": "Other records change one of the energy, the projectile, the angle, the aim and the surface.", "method": "Born–Oppenheimer dynamics on r²SCAN forces from plane-wave PAW DFT in VASP, at a cutoff of 400 eV, with the PAW files Cu and Ar_GW, the Γ point, Gaussian smearing of 0.2 eV and no dipole correction. Our script moved the atoms by velocity Verlet, with a varying time step. The slab was relaxed in r²SCAN, to forces of 0.03 eV/Å, and starts at rest, with no thermal or zero-point motion. The Ar arrives as a neutral atom with 25 eV far from the surface, and stands for an ion that has been neutralised on its way in. The atoms at the slab's back are on weak springs, with friction and a mass of at least 16 daltons, so that they take up the shock as a deep solid would. Atoms over 5.2 Å to the side of the first contact have a weaker friction, which takes up what would have spread sideways, unless the projectile has touched them or they're off their sites. Spin-polarised states are tried as atoms come loose, but only for H and for those with two or more unpaired electrons when free, and not always for fast ones, which can be taken out from 1 Å beyond a bond's length. If a trial's state is lower, and the atom or group that gains the moment is loose, that gets the difference back as motion, having been pulled back by too high a state. Otherwise the difference is lost. Whatever comes clear of the slab is taken out of the cell, and its energy is corrected for the rest of its way by calculating it and the slab apart. The run ends 60 fs after the last atom had 1 eV or was on its way out, or at a limit of time or steps. It goes on for up to 510 fs after the hardest collision while a halogen, or a projectile heavier than He, is driven in and most of the energy is potential, since it may then rebound. If a bond has changed, an atom other than H is over 2 Å from its place, or the slab has gained or lost an atom, it's then relaxed with its back held, which is a sudden quench.", "surface": "The slab was cut from the bulk crystal, with 5 atomic layers. The lowest 2 are held at the bulk's places. For this impact it was repeated sideways, to 2.58 times the area. The cell is Cu₁₅₅, over 170 Å², and 8.2 Å thick. Here only 31 atoms count as its back, and the rest are free.", "known_errors": "This is one trajectory, and no yield or mean. The first collision changes smoothly with the aim and the energy, but what leaves and what damage stays can change wholly with a shift of a few tenths of an Å, as a real surface's vibrations would bring. The surface is undamaged, where one under a plasma is soon disordered. The electrons stay in their ground state, so an ion's neutralisation energy and any heating of the electrons are left out. Along the part of its path that lies no more than 1 Å outside the slab, Lindhard and Scharff's formula puts the projectile's loss to them at 0.5 eV (2% of its energy), which is only a rough guide for so slow an atom. The usual cells' sizes and frictions were tested with the learned potential NEP89 and a ZBL repulsion, on 780 impacts of Ar at 25 to 75 eV on 13 surfaces, against cells of about 800 to 1,500 atoms, which for the amorphous ones were wider but no deeper. The projectile's fate was the same in 97%, and the energy that it kept differed by a mean 0.4% of the impact's. Where either cell lost an atom off its top, both lost as many in about 70%. The counts of broken bonds differed by 28% of their mean. In r²SCAN this method passed our check against measured scattering and trapping of noble gases on Pt and W, which doesn't test damage or sputtering. For Xe of 4 to 14 eV on Pt(111), the 89 of 96 trajectories that left at the measured angles lost a mean 47% of their energy, against 53% measured at 800 K (Rettner, Barker and Bethune, Phys. Rev. Lett. 67, 2183 (1991), read off a later replot). Their mean error was 11% of the loss, and 34% of its larger changes, of which 94% had the right sign. That met the mark that we had set beforehand. Of He atoms of 8, 15 and 25 eV on W(100), in a narrower cell of 64 atoms with the c(2×2) reconstruction, 0 of 32, 4 of 32, 9 of 32 weren't reflected, which a thin slab and a short run overstate, against 1%, 6%, 20% measured (van Gorkum and Kornelsen, Radiat. Eff. 52, 25 (1980)). That met the mark that we had set beforehand.", "depths": "Depths count down from the host's top, which is the highest atom of its own elements in the slab at rest, outside any loose molecule, and are negative above that. Bonds are judged by distance.", "first_atoms_near_the_line_of_flight_in_r²SCAN": [{"atom": "Cu", "depth_Å": 0.0, "off_the_line_by_Å": 1.36, "bonded_to": "9 Cu", "its_shortest_bond_Å": 2.51, "Bader_charge_e": -0.03}, {"atom": "Cu", "depth_Å": 0.0, "off_the_line_by_Å": 1.47, "bonded_to": "9 Cu", "its_shortest_bond_Å": 2.51, "Bader_charge_e": -0.03}, {"atom": "Cu", "depth_Å": 0.0, "off_the_line_by_Å": 1.53, "bonded_to": "9 Cu", "its_shortest_bond_Å": 2.51, "Bader_charge_e": -0.03}, {"atom": "Cu", "depth_Å": 2.08, "off_the_line_by_Å": 1.38, "bonded_to": "12 Cu", "its_shortest_bond_Å": 2.52, "Bader_charge_e": 0.03}], "outcome_in_r²SCAN": "The Ar is reflected, and keeps 2.17 eV (8.7% of its energy). Nothing else leaves within 244 fs. No bond is left broken or new.", "the_trajectory_in_r²SCAN": {"fs": 244, "steps": 73, "the_projectile's_greatest_depth_Å": -0.15, "its_closest_approaches_Å": {"Cu": 1.63}, "what_came_clear": [{"what": "Ar", "through": "the top", "clear_after_fs": 185, "kinetic_energy_far_away_eV": 2.17, "degrees_from_the_normal": 3, "turned_by_degrees": 177, "cost_of_the_rest_of_its_way_when_taken_out_eV": 0.04}], "greatest_kinetic_energy_of_one_of_the_slab's_atoms_eV": {"Cu": {"in_the_trajectory": 5.26, "from_a_head-on_collision_of_two_free_atoms": 23.7}}, "where_the_energy_is_at_the_end_eV": {"the_motion_of_all_that_left": 2.17, "the_motion_of_all_that_stayed": 7.05, "potential_energy": 6.37, "taken_up_by_friction": 9.16, "lost_by_the_total's_error": 0.25}, "some_steps": {"columns": ["fs", "the projectile's depth, Å", "its kinetic energy, eV", "its nearest atom, Å", "the slab's kinetic energy, eV", "the potential energy, eV"], "rows": [[1.2, -3.72, 25.03, "Cu 3.96", 0.0, -0.03], [7.1, -3.07, 24.93, "Cu 3.36", 0.0, 0.01], [13.0, -2.42, 24.55, "Cu 2.78", 0.0, 0.37], [19.1, -1.77, 22.97, "Cu 2.24", 0.01, 1.92], [25.5, -1.13, 17.3, "Cu 1.80", 0.28, 7.29], [30.1, -0.76, 9.92, "Cu 1.64", 1.84, 13.15], [36.6, -0.42, 2.8, "Cu 1.70", 8.55, 13.47], [78.4, -0.31, 0.44, "Cu 2.62", 13.1, 11.17], [106.8, -0.92, 1.48, "Cu 2.81", 8.65, 13.48], [129.2, -1.57, 2.04, "Cu 3.19", 5.52, 14.59], [149.5, -2.22, 2.2, "Cu 3.65", 6.08, 12.66], [169.3, -2.87, 2.22, "Cu 4.09", 6.59, 10.9], [214.3, null, null, null, 6.85, 7.76]]}}, "the_hardest_collision": {"about": "The step with the greatest force on the projectile, before anything had left. Its potential energy counts from the slab at rest and the projectile far away, and is a single point in each method on r²SCAN's structures. ", "fs": 30.1, "depth_Å": -0.76, "nearest_atom": "Cu", "distance_Å": 1.64, "r²SCAN_force_eV_per_Å": 24.1, "the_projectile's_kinetic_energy_eV": 9.92, "potential_energy_eV": {"r²SCAN": 13.14, "r²SCAN+rVV10": 12.91, "PBEsol": 12.36, "RPBE": 14.48}, "the_methods'_spread": "2.12 eV, which is 8% of the impact's energy"}, "starting_structure": {"about": "36 atoms at and beneath the first contact, relaxed in r²SCAN. All places are in Cartesian Å, with x and y from the aim, and z from the host's top. The line of flight crosses x = y = 0 at z = 0.00.", "cell": [[13.081, 5.035, 0.0], [-10.901, 8.811, 0.0], [0.0, 0.0, 22.2]], "atoms": ["Cu 1.36 -0.03 0.00", "Cu -0.82 1.22 0.00", "Cu -0.81 -1.29 0.00", "Cu 1.36 2.49 0.00", "Cu 1.36 -2.56 0.00", "Cu -3.00 -0.04 0.00", "Cu 3.54 1.22 0.00", "Cu 3.54 -1.29 0.00", "Cu -0.81 3.74 0.00", "Cu -3.00 2.49 0.00", "Cu -0.82 -3.81 0.00", "Cu -3.00 -2.55 0.00", "Cu 3.55 3.74 0.00", "Cu 1.36 5.00 0.00", "Cu 3.54 -3.81 0.00", "Cu 1.36 -5.07 0.00", "Cu -5.17 1.22 0.00", "Cu 0.64 1.22 -2.08", "Cu 0.63 -1.29 -2.08", "Cu -1.55 -0.03 -2.08", "Cu 2.82 -0.03 -2.08", "Cu -1.54 2.49 -2.08", "Cu -1.55 -2.55 -2.08", "Cu 2.82 2.49 -2.08", "Cu 0.64 3.75 -2.08", "Cu 2.82 -2.55 -2.08", "Cu 0.64 -3.81 -2.08", "Cu -3.73 1.22 -2.08", "Cu -3.72 -1.29 -2.08", "Cu -0.09 -0.03 -4.16", "Cu 2.09 1.23 -4.15", "Cu 2.09 -1.29 -4.16", "Cu -0.09 2.49 -4.16", "Cu -0.09 -2.55 -4.15", "Cu -2.27 1.22 -4.16", "Cu -2.28 -1.29 -4.16"]}, "run_times": ["r²SCAN relaxation in VASP (155 atoms): 2,697 s on 32 vCPUs (Intel Xeon).", "single points of a free atom or molecule in VASP, in several spin states (r²SCAN) (1 atoms): 32 s on 16 vCPUs (AMD EPYC).", "a leg of a r²SCAN trajectory in VASP, 2 runs (156 atoms): 8,524 to 12,350 s each on 32 vCPUs (AMD EPYC, Intel Xeon).", "single points in VASP (r²SCAN, r²SCAN+rVV10, PBEsol, RPBE), 2 runs (155 to 156 atoms): 1,217 to 1,386 s each on 32 vCPUs (AMD EPYC).", "single points of a free atom or molecule in VASP, in several spin states (r²SCAN, r²SCAN+rVV10, PBEsol, RPBE) (1 atoms): 54 s on 16 vCPUs (AMD EPYC).", "r²SCAN single point in VASP, with Bader's charges by critic2 (155 atoms): 992 s on 32 vCPUs (Intel Xeon)."]}